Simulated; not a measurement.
{"formula": "YAgSnS4", "space_group": "Imma", "property": "shifts of the vibrations at Γ with pressure", "method": {"name": "harmonic modes at Γ, from force constants by perturbation theory in r²SCAN, in cells with 1% less and more volume, with the shape and atoms relaxed", "program": "The DFT code, with our own scripts for the modes and their slopes", "known_error": "In our tests on 14 insulators without moments, half of 62 measured slopes, all under 10 cm⁻¹ per GPa, were met within 0.4, and nine in ten within 1.1."}, "notes": ["A Grüneisen parameter is −d ln ν/d ln V, and a slope is that times the frequency over the bulk modulus, both at zero pressure and 0 K.", "Under 50 cm⁻¹ neither a Grüneisen parameter nor a slope counts as a value, since a small error in the forces can change them much.", "In our tests, two codes' Grüneisen parameters differed by up to 0.15 for lines above 170 cm⁻¹, and mostly by up to 0.4 for those from 90 to 150, and none under 90 was compared. For a line near 90 cm⁻¹ that pressure softens fast, they were −5.9 and −4.4.", "Polar modes are taken at their transverse frequencies.", "Wavevectors q are in the reciprocal axes of the conventional cell.", "The values leave out spin–orbit coupling.", "The remaining notes are on the crystal's structure and ground state.", "r²SCAN puts Cu's and Ag's filled d levels too high, so such a compound's gap is typically 0.6 to 1.1 eV too narrow, and can close."], "caution": "Some of these results are doubtful; see the notes after them.", "structure": {"cell": {"a": 7.694, "b": 7.899, "c": 11.025}, "sites": [["Ag", "4e", 0, 0.25, 0.6232], ["Y", "4a", 0, 0, 0], ["Sn", "4c", 0.25, 0.25, 0.25], ["S", "8h", 0, 0.0246, 0.2505], ["S", "8i", 0.2409, 0.25, 0.0178]], "relaxed_in": "r²SCAN", "starting_structure": "a calculated one from the Alexandria database"}, "values": {"highest_mode_slope_cm-1_per_GPa": 6.7, "highest_mode_gruneisen_parameter": 1.28, "least_gruneisen_parameter_of_modes_from_50_cm-1": -2.3, "modes": [{"frequency_cm-1": 49, "symmetry": "B2u", "allowed_in": "infrared", "gruneisen_parameter": null, "slope_cm-1_per_GPa": null, "kinetic_energy_and_motion": "Ag 60%, Y 26%"}, {"frequency_cm-1": 51, "symmetry": "B2u", "allowed_in": "infrared", "gruneisen_parameter": -1.8, "slope_cm-1_per_GPa": -1.4, "kinetic_energy_and_motion": "Y 62%, S 18%, Sn 16%"}, {"frequency_cm-1": 52, "symmetry": "Au", "allowed_in": "neither Raman nor infrared", "gruneisen_parameter": -2.3, "slope_cm-1_per_GPa": -1.9, "kinetic_energy_and_motion": "Y 45%, Sn 33%, S 22%"}, {"frequency_cm-1": 56, "symmetry": "B3u", "allowed_in": "infrared", "gruneisen_parameter": -1.8, "slope_cm-1_per_GPa": -1.6, "kinetic_energy_and_motion": "Sn 57%, Y 24%, S 18%"}, {"frequency_cm-1": 59, "symmetry": "B3g", "allowed_in": "Raman", "gruneisen_parameter": 5.4, "slope_cm-1_per_GPa": 5.0, "kinetic_energy_and_motion": "Ag 99%"}, {"frequency_cm-1": 63, "symmetry": "B3u", "allowed_in": "infrared", "gruneisen_parameter": -0.4, "slope_cm-1_per_GPa": -0.4, "kinetic_energy_and_motion": "Ag 51%, Sn 38%"}, {"frequency_cm-1": 66, "symmetry": "B1u", "allowed_in": "infrared", "gruneisen_parameter": 1.4, "slope_cm-1_per_GPa": 1.4, "kinetic_energy_and_motion": "Ag 61%, Y 16%"}, {"frequency_cm-1": 71, "symmetry": "Ag", "allowed_in": "Raman", "gruneisen_parameter": 2.4, "slope_cm-1_per_GPa": 2.7, "kinetic_energy_and_motion": "Ag 98%"}, {"frequency_cm-1": 78, "symmetry": "B2g", "allowed_in": "Raman", "gruneisen_parameter": 1.2, "slope_cm-1_per_GPa": 1.5, "kinetic_energy_and_motion": "Ag 97%"}, {"frequency_cm-1": 88, "symmetry": "Au", "allowed_in": "neither Raman nor infrared", "gruneisen_parameter": 0.1, "slope_cm-1_per_GPa": 0.2, "kinetic_energy_and_motion": "Sn 60%, Y 31%"}, {"frequency_cm-1": 95, "symmetry": "B1u", "allowed_in": "infrared", "gruneisen_parameter": 0.1, "slope_cm-1_per_GPa": 0.2, "kinetic_energy_and_motion": "Y 47%, Sn 42%"}, {"frequency_cm-1": 140, "symmetry": "B2u", "allowed_in": "infrared", "gruneisen_parameter": 2.1, "slope_cm-1_per_GPa": 4.7, "kinetic_energy_and_motion": "Y 45%, Sn 22%, S 21%"}, {"frequency_cm-1": 155, "symmetry": "B3u", "allowed_in": "infrared", "gruneisen_parameter": 1.4, "slope_cm-1_per_GPa": 3.3, "kinetic_energy_and_motion": "Sn 36%, Y 24%, Ag 23%"}, {"frequency_cm-1": 160, "symmetry": "B1u", "allowed_in": "infrared", "gruneisen_parameter": 1.4, "slope_cm-1_per_GPa": 3.6, "kinetic_energy_and_motion": "Sn 50%, Y 24%"}, {"frequency_cm-1": 171, "symmetry": "B2g", "allowed_in": "Raman", "gruneisen_parameter": 1.39, "slope_cm-1_per_GPa": 3.8, "kinetic_energy_and_motion": "S 100%; stretches Sn–S"}, {"frequency_cm-1": 178, "symmetry": "B1g", "allowed_in": "Raman", "gruneisen_parameter": 1.55, "slope_cm-1_per_GPa": 4.3, "kinetic_energy_and_motion": "S 100%; stretches Sn–S"}, {"frequency_cm-1": 196, "symmetry": "B3g", "allowed_in": "Raman", "gruneisen_parameter": 1.41, "slope_cm-1_per_GPa": 4.4, "kinetic_energy_and_motion": "S 100%"}, {"frequency_cm-1": 198, "symmetry": "B3u", "allowed_in": "infrared", "gruneisen_parameter": 1.7, "slope_cm-1_per_GPa": 5.3, "kinetic_energy_and_motion": "S 73%, Sn 20%; stretches Sn–S"}, {"frequency_cm-1": 201, "symmetry": "B1u", "allowed_in": "infrared", "gruneisen_parameter": 0.75, "slope_cm-1_per_GPa": 2.4, "kinetic_energy_and_motion": "Y 59%, Sn 28%"}, {"frequency_cm-1": 208, "symmetry": "Ag", "allowed_in": "Raman", "gruneisen_parameter": 0.92, "slope_cm-1_per_GPa": 3.0, "kinetic_energy_and_motion": "S 100%"}, {"frequency_cm-1": 213, "symmetry": "Au", "allowed_in": "neither Raman nor infrared", "gruneisen_parameter": 1.67, "slope_cm-1_per_GPa": 5.6, "kinetic_energy_and_motion": "S 83%; stretches Sn–S"}, {"frequency_cm-1": 221, "symmetry": "B2u", "allowed_in": "infrared", "gruneisen_parameter": 1.48, "slope_cm-1_per_GPa": 5.2, "kinetic_energy_and_motion": "S 78%; stretches Sn–S"}, {"frequency_cm-1": 222, "symmetry": "B1g", "allowed_in": "Raman", "gruneisen_parameter": 0.93, "slope_cm-1_per_GPa": 3.2, "kinetic_energy_and_motion": "S 100%"}, {"frequency_cm-1": 223, "symmetry": "B1u", "allowed_in": "infrared", "gruneisen_parameter": 1.05, "slope_cm-1_per_GPa": 3.7, "kinetic_energy_and_motion": "S 67%, Sn 25%; stretches Sn–S"}, {"frequency_cm-1": 228, "symmetry": "B3u", "allowed_in": "infrared", "gruneisen_parameter": 1.37, "slope_cm-1_per_GPa": 4.9, "kinetic_energy_and_motion": "S 79%; stretches Sn–S"}, {"frequency_cm-1": 234, "symmetry": "B2u", "allowed_in": "infrared", "gruneisen_parameter": 1.13, "slope_cm-1_per_GPa": 4.2, "kinetic_energy_and_motion": "S 66%, Y 27%"}, {"frequency_cm-1": 240, "symmetry": "B3g", "allowed_in": "Raman", "gruneisen_parameter": 1.89, "slope_cm-1_per_GPa": 7.2, "kinetic_energy_and_motion": "S 99%"}, {"frequency_cm-1": 252, "symmetry": "Ag", "allowed_in": "Raman", "gruneisen_parameter": 1.53, "slope_cm-1_per_GPa": 6.1, "kinetic_energy_and_motion": "S 99%"}, {"frequency_cm-1": 255, "symmetry": "B2g", "allowed_in": "Raman", "gruneisen_parameter": 1.22, "slope_cm-1_per_GPa": 4.9, "kinetic_energy_and_motion": "S 99%"}, {"frequency_cm-1": 260, "symmetry": "Au", "allowed_in": "neither Raman nor infrared", "gruneisen_parameter": 1.31, "slope_cm-1_per_GPa": 5.4, "kinetic_energy_and_motion": "S 86%"}, {"frequency_cm-1": 263, "symmetry": "B1u", "allowed_in": "infrared", "gruneisen_parameter": 1.43, "slope_cm-1_per_GPa": 6.0, "kinetic_energy_and_motion": "S 91%; stretches Sn–S"}, {"frequency_cm-1": 286, "symmetry": "B2g", "allowed_in": "Raman", "gruneisen_parameter": 1.48, "slope_cm-1_per_GPa": 6.7, "kinetic_energy_and_motion": "S 98%; stretches Ag–S and Sn–S"}, {"frequency_cm-1": 290, "symmetry": "Ag", "allowed_in": "Raman", "gruneisen_parameter": 1.5, "slope_cm-1_per_GPa": 6.9, "kinetic_energy_and_motion": "S 99%; stretches Sn–S and Ag–S"}, {"frequency_cm-1": 292, "symmetry": "B3g", "allowed_in": "Raman", "gruneisen_parameter": 1.17, "slope_cm-1_per_GPa": 5.4, "kinetic_energy_and_motion": "S 99%"}, {"frequency_cm-1": 293, "symmetry": "B2u", "allowed_in": "infrared", "gruneisen_parameter": 1.83, "slope_cm-1_per_GPa": 8.5, "kinetic_energy_and_motion": "S 73%, Sn 15%; stretches Ag–S and Sn–S"}, {"frequency_cm-1": 296, "symmetry": "B1u", "allowed_in": "infrared", "gruneisen_parameter": 1.71, "slope_cm-1_per_GPa": 8.0, "kinetic_energy_and_motion": "S 81%; stretches Ag–S and Sn–S"}, {"frequency_cm-1": 301, "symmetry": "B3u", "allowed_in": "infrared", "gruneisen_parameter": 1.48, "slope_cm-1_per_GPa": 7.0, "kinetic_energy_and_motion": "S 73%, Y 17%; stretches Ag–S"}, {"frequency_cm-1": 329, "symmetry": "B1u", "allowed_in": "infrared", "gruneisen_parameter": 1.45, "slope_cm-1_per_GPa": 7.5, "kinetic_energy_and_motion": "S 84%; stretches Ag–S"}, {"frequency_cm-1": 330, "symmetry": "Ag", "allowed_in": "Raman", "gruneisen_parameter": 1.28, "slope_cm-1_per_GPa": 6.7, "kinetic_energy_and_motion": "S 100%; stretches Ag–S"}], "bulk_modulus_GPa": 63, "percent_change_of_axes_for_1_percent_of_volume": {"a": 0.33, "b": 0.33, "c": 0.34}}, "ground_state": {"method": "r²SCAN", "program": "dft", "energy_above_hull_meV_per_atom": 21, "magnetic_order": "none"}, "notes_on_the_results": {"notes": ["Its harmonic spectrum, by frozen waves, has a mode of 9i cm⁻¹ at the zone-boundary point q = (0, 0, 1), so the crystal may distort at 0 K, and all of this is for the undistorted structure."]}, "run_times": {"this_property": ["r²SCAN relaxation in a fixed cell, 8 runs (14 atoms, 5×5×5 k-mesh): from 8 s (1 step) to 16 s (4 steps) on 16 vCPUs (AMD EPYC), summing to 94 s.", "r²SCAN DFPT Γ-point phonons with their ground state, 4 runs (14 atoms): from 2.7 min to 10 min (both of those: 8×8×8 k-mesh) on 16 vCPUs (Intel Xeon), summing to 21 min.", "Together these used 5.9 vCPU-hours."]}}